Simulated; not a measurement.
{"formula": "Yb2MnSe4", "space_group": "Fd-3m", "property": "Bader charges", "method": {"name": "r²SCAN+rVV10, with Bader's analysis of the density", "program": "our DFT code", "known_error": "In our tests on over 100 crystals, our DFT code's and VASP's mean charges of an element differed by 0.01 e in the median, and by about 0.3 e at most, in perchlorates, where our DFT code's match a calculation with all the electrons."}, "notes": ["A Bader charge is not an oxidation state: in a salt it's usually smaller, and in an alloy it also counts how the atoms share the space.", "Our own script averages the atoms' charges, and gives any maximum of the density on a bond between two like atoms of a non-metal or metalloid to those atoms.", "Electrons between the atoms, as in an electride, count as an atom's unless the density has a maximum there.", "The values leave out spin–orbit coupling.", "The remaining notes are on the crystal's structure and ground state.", "r²SCAN binds trivalent Yb too weakly, by about 0.6 eV for each Yb atom beyond its usual error, and divalent YbCl₂ by 0.4, in our tests against measurement. It also puts Yb's filled 4f levels too high, which narrows the gap of a compound of divalent Yb or closes it.", "r²SCAN+rVV10 can give a metal moments that are too large, or that the real one lacks, and can choose the wrong order."], "caution": "The crystal's structure or ground state is in some doubt; see the notes after the results.", "values": {"mean_charges_e": {"Yb": 1.75, "Mn": 1.19, "Se": -1.17}, "mean_basin_volumes_Å3": {"Yb": 15.2, "Mn": 15.4, "Se": 34.8}}, "structure": {"origin_choice": 2, "cell": {"a": 11.393}, "sites": [["Yb", "16c", 0, 0, 0], ["Mn", "8b", 0.375, 0.375, 0.375], ["Se", "32e", 0.2475, 0.2475, 0.2475]], "relaxed_in": "r²SCAN+rVV10", "starting_structure": "a calculated one from the Materials Project"}, "ground_state": {"method": "r²SCAN+rVV10", "program": "our DFT code", "energy_above_hull_meV_per_atom": 76, "magnetic_order": "ferrimagnetic"}, "notes_on_the_results": {"notes": ["The remaining notes are on the crystal's structure and ground state.", "With an open 4f shell on Yb, the crystal may really have a gap: in our tests r²SCAN left none in NaYbS₂, to which HSE06 gave 2.2 eV.", "Spin–orbit coupling takes the ground state's density of states at the Fermi level from 0.58 to 0.74 per eV per atom. So large a change may come from a sharp peak, and is then unreliable."]}, "run_times": {"this_property": ["Our DFT code, r²SCAN+rVV10 single point with Bader charges (14 atoms, 6×6×6 k-mesh, spin-polarised): 2.9 min on 16 vCPUs (AMD EPYC)."]}}